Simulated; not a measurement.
{"formula": "NbV4W3", "space_group": "Pmmm", "property": "orbital make-up of the electronic states", "method": {"name": "r²SCAN, with Löwdin's projections of the states", "program": "our DFT code", "known_error": "In our tests on 61 crystals, our DFT code and VASP agreed within 0.05 eV on a centre and 1 point on a share nine times in ten, but another choice of orbitals often changes a share by 10 to 60% of itself, and typically moves a centre by 0.1 eV, or by 0.3 for an early metal's d and 0.7 for a metal's p."}, "notes": ["Our DFT code projects the states on free atoms' orbitals, made orthogonal by Löwdin's method, and our own script averages over energy, so counts and shares are approximate.", "A shell's centre is the mean energy of the middle 80% of its filled states, over all its element's atoms, and its marks are the means around their 10% and 90% points. Its count includes its share of the bonds, so a formally empty shell has one too.", "Energies are from the Fermi level, and states are counted down to −17 eV. A shell may have gaps between its marks, so its centre is a mean and needn't be a level. Weight in a distant band can pull a mark far out, and the centre too.", "Densities of states are of both spins, and are converged to about 5%, except beside narrow peaks and in dips. Those at the Fermi level are averaged over about 0.1 eV, so beside a steep edge they take in its tail.", "The rest of the states lies in shells that aren't named, such as most elements' outer s, or in no orbital, as between the atoms. Most metals' empty p shells aren't projected on, so their neighbours' counts and shares take in part of that weight.", "These states are calculated without spin–orbit coupling, which would split W 5d."], "values": {"filled_shells": {"Nb 4d": {"electrons_per_atom": 4.4, "centre_eV": -1.89, "lower_mark_eV": -3.7, "upper_mark_eV": -0.4}, "V 3d": {"electrons_per_atom": 3.9, "centre_eV": -1.51, "lower_mark_eV": -3.5, "upper_mark_eV": -0.3}, "W 5d": {"electrons_per_atom": 5.1, "centre_eV": -2.15, "lower_mark_eV": -3.9, "upper_mark_eV": -0.5}}, "states_at_the_fermi_level_per_eV_per_atom": 1.09, "mean_states_per_eV_per_atom_in_ranges_from_the_fermi_level": {"−1.5 to 0 eV": 1.43, "−0.3 to 0 eV": 1.3, "0 to 0.3 eV": 0.8, "0 to 1.5 eV": 0.54}, "shares_at_the_fermi_level_percent": {"V 3d": 52, "W 5d": 23, "Nb 4d": 11, "the rest": 14}, "states_at_the_fermi_level_per_eV_per_atom_of_its_element": {"Nb 4d": 0.99, "V 3d": 1.13, "W 5d": 0.66}}, "structure": {"cell": {"a": 3.081, "b": 4.36, "c": 8.763}, "sites": [["Nb", "1a", 0, 0, 0], ["V", "1f", 0.5, 0.5, 0], ["V", "1h", 0.5, 0.5, 0.5], ["V", "2s", 0.5, 0, 0.2574], ["W", "1c", 0, 0, 0.5], ["W", "2r", 0, 0.5, 0.2518]], "relaxed_in": "r²SCAN", "starting_structure": "a calculated one from the Alexandria database"}, "ground_state": {"method": "r²SCAN", "program": "our DFT code", "energy_above_hull_meV_per_atom": 51, "magnetic_order": "none"}, "notes_on_the_results": {"notes": ["Within 1.5 eV of the Fermi level the density of states, per eV and atom and averaged over about 0.1 eV, is highest (1.73) at −0.50 eV. It stays above half of that from −2.23 to +0.13 eV, which reaches beyond those 1.5 eV. Within 1.5 eV of the Fermi level it is lowest (0.42) at +0.70 eV."]}, "run_times": {"this_property": ["Our DFT code, r²SCAN single point with density of states (8 atoms, 384 k-points, 2,520-point k-mesh for the density of states): 22 s on 16 vCPUs (AMD EPYC)."]}}